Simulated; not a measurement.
{"formula": "PdS2", "space_group": "Pbca", "property": "an insulator's band gap by Slater's half-occupation idea, a semilocal stand-in for GW", "method": {"name": "the DFT-1/2 method, starting from the crystal as relaxed in r²SCAN+rVV10", "program": "VASP 6.6.1; Quantum ESPRESSO 7.5 for the free atoms' tabulated potentials", "run_in": "PBEsol-1/2", "in_general": "Ferreira, Marques and Teles's method (2008) adds to PBEsol the change in an atom's potential on losing half an electron, cut off to give the widest gap. It is self-consistent, without spin–orbit coupling. Against Tran and Blaha's measured gaps (2017), ours average 0.3 eV too wide for 32 semiconductors (at worst 1.0), and too narrow for five wide-gap oxides (0.5), seven wide-gap halides (1.0), and copper(I) oxide and halides (0.9). Quantum ESPRESSO's atomic code gives that change in the potential, and VASP the levels. Our own scripts trim the change, add it to the PAW data, choose the shells and radii, and find the band edges.", "caveats": ["Its base functional and its rule for d shells were kept here partly because the alternatives overshot measured gaps further, and this crystal may have been among those compared."]}, "caution": "Some of these results are doubtful; see the notes after them.", "structure": {"cell": {"a": 5.479, "b": 5.562, "c": 7.512}, "sites": [["Pd", "4a", 0, 0, 0], ["S", "8c", 0.1049, 0.1104, 0.4175]], "relaxed_in": "r²SCAN+rVV10", "starting_structure": "a measured one from the Crystallography Open Database"}, "values": {"band_gap_in_PBEsol-1/2_in_eV": 0.09, "excess_of_the_least_direct_gap_over_the_band_gap_in_PBEsol-1/2_in_eV": 0.85}, "notes_on_the_results": {"notes": ["Band gap in PBEsol-1/2, by VASP, on the structure that r²SCAN+rVV10 gave: 0.09 eV, indirect, from Γ to a point near k = (0.44, 0.46, 0). The least direct gap is 0.95 eV, at a point near k = (0.4, 0.42, 0). The crystal's ground state gave it next to no gap, and this method can open one in a real semimetal too, since it overshoots most semiconductors' gaps and leaves out spin–orbit coupling. In our tests it gave two of four real semimetals about 0.6 eV. Here k is in the reciprocal axes of the conventional cell.", "In plain PBEsol, the valence top's projection on the atoms' orbitals is 50% Pd d and 44% S p. Half an electron was taken from Pd 4d. A quarter of an electron was taken from S 3p, since its atoms are bonded to corrected atoms and share the hole with them.", "The radii were scanned on a coarser k-mesh, where plain PBEsol gives no gap, and its bands overlap by at least 0.09 eV. With Pd 4d's potential cut off at 1.61, 1.89 and 2.21 Å, the gap is 0.04, 0.10 and 0.03 eV, against 0.00 without it, so 1.88 Å was taken, at the peak of a curve through those. With S 3p's potential cut off at 1.21, 1.42 and 1.66 Å, the gap is 0.08, 0.10 and 0.07 eV, against 0.02 without it, so 1.40 Å was taken, at the peak of a curve through those.", "With the correction, the projection is 51% S p and 41% Pd d at the valence top, and 56% Pd d and 34% S p at the conduction bottom. Both edges have much S p in them. The correction lowers all of a shell's orbitals alike, so the method is unreliable for such a gap.", "Band gap in r²SCAN+rVV10 itself, by our DFT code in the ground state: 0.07 eV, indirect, from Γ to a point near k = (0.4, 0.46, 0)."], "on_the_method": {"caveats": ["With the correction, the projection is 51% S p and 41% Pd d at the valence top, and 56% Pd d and 34% S p at the conduction bottom. Both edges have much S p in them. The correction lowers all of a shell's orbitals alike, so the method is unreliable for such a gap.", "The crystal's ground state gave it next to no gap, and this method can open one in a real semimetal too, since it overshoots most semiconductors' gaps and leaves out spin–orbit coupling. In our tests it gave two of four real semimetals about 0.6 eV."]}}, "run_times": {"this_calculation": ["VASP, PBEsol-1/2 ground state and band-edge search, with the coarser runs that choose the correction (12 atoms, 90 k-points): 12 min on 16 vCPUs (AMD EPYC)."]}}